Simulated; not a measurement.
{"formula": "TiV2Mn3", "space_group": "P4/mmm", "property": "relaxed structure and formation energy", "method": {"name": "r²SCAN", "program": "dft", "known_error": "On magnetic metals in our tests, it missed measured formation enthalpies by 0.08 eV per atom and volumes by 2% on average. Its competing phases and elements may have used any of our builds. Put on one zero, their energies agreed within 0.13 meV per atom in nine of ten, but about one magnetic run in fifty ended in another state."}, "notes": ["A learned potential took the relaxation's first steps, and DFT finished it. No distortion of lower symmetry was looked for, except any that an order of spins or orbitals brings, so the crystal may be unstable against one.", "The hull is built from a list of measured and predicted phases of these elements, in the same method. Most of those were relaxed by a learned potential and then loosely by DFT, which in a few left the potential's cell as it was.", "In our tests the cohesive energies of 22 transition metals missed by 0.4 eV per atom on average, and a compound carries its elements' errors in proportion.", "The states at the Fermi level are averaged over about 0.1 eV.", "A label such as Mn1 counts that element's sites, in the structure's order.", "The formation energy is relative to ω-Ti (lower in r²SCAN than its usual form), bcc V and antiferromagnetic δ-Mn (lower in r²SCAN than its usual form).", "Our list of phases has no other structure of this formula, so none was compared.", "r²SCAN can give a metal moments that are too large, or that the real one lacks, and can choose the wrong order.", "r²SCAN's large moments on V made several metals' volumes over 5% too large in our tests."], "values": {"formation_energy_eV_per_atom": -0.199, "energy_above_hull_meV_per_atom": 0, "cohesive_energy_eV_per_atom": 4.15, "band_gap_eV": 0.0, "states_at_fermi_level_per_eV_per_atom": 0.52, "unenhanced_sommerfeld_coefficient_mJ_per_K2_per_mol_of_atoms": 1.22, "density_g_per_cm3": 6.55, "volume_Å3_per_atom": 13.3, "magnetic_order": "ferrimagnetic", "kind_of_order_is_decided_in_this_method": true, "net_moment_μB_per_formula_unit": 1.26, "dimensions_of_bonding": 3, "is_polar": false, "nearest_neighbours_Å": {"V–Mn": 2.53, "Ti–Mn": 2.64}, "neighbours": {"Ti": "8 Mn at 2.64 Å, 4 Ti at 2.97 Å and 2 V at 3.02 Å", "V": "8 Mn (4 at 2.53 and 4 at 2.58 Å), 5 V (4 at 2.97 and 1 at 3.01 Å) and 1 Ti at 3.02 Å", "Mn1": "8 V at 2.58 Å and 6 Mn (2 at 2.92 and 4 at 2.97 Å)", "Mn2": "4 V at 2.53 Å, 4 Ti at 2.64 Å and 5 Mn (1 at 2.92 and 4 at 2.97 Å)"}, "lowest_mixture_of_other_formulas": [{"formula": "TiV4Mn5", "space_group": "P4/mmm", "share_of_atoms": 0.714, "formation_energy_eV_per_atom": -0.21, "structure_is_from": "OQMD"}, {"formula": "Ti2VMn3", "space_group": "P4/mmm", "share_of_atoms": 0.286, "formation_energy_eV_per_atom": -0.166, "structure_is_from": "Alexandria"}], "energy_above_that_mixture_meV_per_atom": -1}, "structure": {"cell": {"a": 2.971, "c": 9.04}, "sites": [["Ti", "1a", 0, 0, 0], ["V", "2g", 0, 0, 0.3336], ["Mn", "1d", 0.5, 0.5, 0.5], ["Mn", "2h", 0.5, 0.5, 0.1772]], "relaxed_in": "r²SCAN", "before_relaxation": {"source": "a calculated one from the Open Quantum Materials Database", "space_group": "P4/mmm", "cell": {"a": 2.887, "c": 8.705}, "sites": [["Ti", "1a", 0, 0, 0], ["V", "2g", 0, 0, 0.3347], ["Mn", "1d", 0.5, 0.5, 0.5], ["Mn", "2h", 0.5, 0.5, 0.1764]]}}, "repeats": [{"of": "relaxation and ground state", "report": ["It gave no result. It was stopped before it finished."], "run_times": {"this_calculation": ["The learned potential PET-OMat, finite-difference Hessian to precondition DFT's relaxation, 2 runs (6 atoms): 8 to 12 s each on 4 vCPUs (Intel Xeon)."]}}], "notes_on_the_results": {"notes": ["The relaxed crystal is itself among the listed phases, one from OQMD."]}, "run_times": {"relaxation_and_ground_state": ["The learned potential PET-OMat, first guess at the structure, which DFT may not use (6 atoms): 12 s on 4 vCPUs (Intel Xeon).", "r²SCAN single point, 17 runs (spin-polarised): from 16 s (6 atoms, 128 k-points) to 11 min (12 atoms, 392 k-points, light settings) on 4 vCPUs (AMD EPYC), summing to 56 min.", "r²SCAN single point, 6 runs (12 atoms, spin-polarised, light settings): from 48 s (400 k-points) to 2.2 min (300 k-points) on 16 vCPUs (AMD EPYC), summing to 7.2 min.", "r²SCAN relaxation, 2 runs (6 atoms, 486 k-points): 18 s (6 steps) and 41 s (spin-polarised, 8 steps) on 4 vCPUs (AMD EPYC).", "r²SCAN relaxation (6 atoms, 1,152 k-points, spin-polarised, 6 steps): 16 s on 16 vCPUs (AMD EPYC).", "r²SCAN single point, 13 runs: from 8 s (6 atoms, 588 k-points, light settings) to 45 s (12 atoms, 400 k-points, spin-polarised, light settings) on 4 vCPUs (AMD EPYC), summing to 4.1 min.", "r²SCAN single point, 6 runs (12 atoms, spin-polarised, light settings): from 11 s (294 k-points) to 19 s (300 k-points) on 16 vCPUs (AMD EPYC), summing to 97 s.", "r²SCAN relaxation, 2 runs (12 atoms, 240 k-points, spin-polarised, 6 steps): 3.3 to 4.7 min each on 16 vCPUs (AMD EPYC).", "r²SCAN single point with band energies (6 atoms, 1,152 k-points, bands at 247 k-points, spin-polarised): 11 s on 16 vCPUs (AMD EPYC).", "Together these used 8.7 vCPU-hours."]}}